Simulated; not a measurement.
{"formula": "MgCoSn2V3(PO4)6", "space_group": "P1", "property": "band gap", "method": {"name": "HSE06, without phonons or spin–orbit coupling, but for the values that name the coupling", "program": "dft", "known_error": "In our tests on 44 magnetic insulators of 3d metals, HSE06 missed the measured gap, mostly an edge of absorption, by 0.7 eV on average, and was usually too wide."}, "notes": ["The least direct gap is taken within one spin.", "HSE06 can hold up moments and open a false gap in a compound that is really a metal, as many with one d electron or a mixed valence are.", "That is with the moments along c, and is only an estimate, since a magnet's band edges may be other states in the two methods.", "Coordinates of k are in the reciprocal axes of the conventional cell.", "The remaining notes are on the crystal's structure and ground state.", "r²SCAN+U can choose the wrong magnetic order, or give one to a crystal that really has none."], "caution": "The crystal's structure or ground state is in some doubt; see the notes after the results.", "values": {"band_gap_eV": 1.84, "gap_type": "indirect, but nearly direct", "valence_top_at": "zone-boundary point k = (0.5, 0, 0.5)", "conduction_bottom_at": "zone-boundary point k = (0, 0.5, 0)", "least_direct_gap_eV": 1.85, "least_direct_gap_at": "Γ", "band_gap_with_spin_orbit_eV": 1.84, "sizes_of_the_largest_moments_within_atomic_spheres_μB": {"Co": 2.58, "V": 1.52}}, "structure": {"cell": {"a": 8.268, "b": 8.467, "c": 9.086, "alpha": 63.09, "beta": 63.16, "gamma": 60.19}, "sites": [["Mg", "1a", 0.0087, 0.0056, -0.0039], ["Co", "1a", 0.9908, 0.7283, 0.8696], ["Sn", "1a", 0.4576, 0.0696, 0.8108], ["Sn", "1a", 0.8392, 0.5898, 0.2784], ["V", "1a", 0.1865, 0.9074, 0.2974], ["V", "1a", 0.4564, 0.2366, 0.4079], ["V", "1a", 0.6693, 0.4257, 0.7908], ["P", "1a", 0.0748, 0.1135, 0.6025], ["P", "1a", 0.2838, 0.5993, 0.1099], ["P", "1a", 0.3603, 0.5355, 0.5968], ["P", "1a", 0.5697, 0.0456, 0.1007], ["P", "1a", 0.7874, 0.8242, 0.593], ["P", "1a", 0.8522, 0.3171, 0.1066], ["O", "1a", 0.0417, 0.1492, 0.1354], ["O", "1a", 0.0831, 0.9527, 0.7768], ["O", "1a", 0.1153, 0.0489, 0.4565], ["O", "1a", 0.1176, 0.59, 0.078], ["O", "1a", 0.1645, 0.5523, 0.7314], ["O", "1a", 0.2108, 0.8074, 0.1093], ["O", "1a", 0.2397, 0.1834, 0.5577], ["O", "1a", 0.2927, 0.4737, 0.2922], ["O", "1a", 0.3553, 0.6741, 0.4178], ["O", "1a", 0.4449, 0.94, 0.1373], ["O", "1a", 0.4551, 0.328, 0.5771], ["O", "1a", 0.4731, 0.5542, 0.97], ["O", "1a", 0.4971, 0.1361, 0.2389], ["O", "1a", 0.4988, 0.5532, 0.6516], ["O", "1a", 0.5718, 0.1901, 0.9183], ["O", "1a", 0.5966, 0.9826, 0.5496], ["O", "1a", 0.6838, 0.2926, 0.2716], ["O", "1a", 0.7864, 0.8986, 0.0918], ["O", "1a", 0.7829, 0.6287, 0.6572], ["O", "1a", 0.7803, 0.8779, 0.742], ["O", "1a", 0.8356, 0.2866, 0.9585], ["O", "1a", 0.8541, 0.5136, 0.065], ["O", "1a", 0.8809, 0.2782, 0.6298], ["O", "1a", 0.9576, 0.8426, 0.4304]], "relaxed_in": "r²SCAN+U (U = 2.3 eV on Co and 1 eV on V)", "starting_structure": "a calculated one from the Materials Project"}, "ground_state": {"method": "r²SCAN+U", "program": "dft", "energy_above_hull_meV_per_atom": 59, "band_gap_eV": 0.53, "band_gap_with_spin_orbit_eV": 0.53, "magnetic_order": "ferrimagnetic", "kind_of_order_is_decided_in_this_method": false}, "notes_on_the_results": {"notes": ["Both edges belong to the majority spin.", "Spin–orbit coupling doesn't change the gap in r²SCAN+U on this structure, and so is taken not to change HSE06's.", "The remaining notes are on the crystal's structure and ground state.", "The magnetic order is undecided, since the lowest states are too close to rank with confidence."]}, "run_times": {"this_property": ["HSE06 single point with band energies (37 atoms, 3×3×3 k-mesh, bands at 8 k-points, spin-polarised): 3.0 min on 32 vCPUs (AMD EPYC)."]}}